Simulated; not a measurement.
{"fragment": "Mo(NH2)F6", "formula": "MoH2NF6", "face": "β-Mo₂N(001)", "about": "Part of a network of reactions for the thermal atomic layer deposition of Mo2N on itself. The slab was cut from the crystal at rev-vdW-DF2's lattice (a = 4.244, c = 7.987 Å), and is 10.3 Å thick, with its lowest 67% of atoms held and Mo and N outermost. In rev-vdW-DF2 it had the lowest surface energy of 12 endings with the film's own formula, of 8 low-index faces that aren't polar, each in its smallest cell. In rev-vdW-DF2's tests of this slab with Cl, CO and an adatom, a finer k-mesh than the energies' moved an energy of adsorption by up to 0.03 eV (1.3%), a wider cell (where the site was the same) by 0.01 eV (0.4%), and more held layers by 0.01 eV (0.6%), where the percentages are of those energies' mean size. In rev-vdW-DF2 3.5% of the bulk crystal's phonon modes are imaginary, down to 125i cm⁻¹, so it may distort, though this slab didn't. By that functional's static energies this ending would take up more N wherever the film is stable, so a lone fragment here binds to a face that would probably be partly covered. Vibrations are taken on a rigid slab, so by the reduced mass the stretch of a bond to one of its N, other than H's, can be a quarter or more too low. The film is taken to be this form of the crystal, though it may grow in another, or be amorphous.", "method": "Plane-wave PAW DFT. rev-vdW-DF2 made the structures and vibrations, from starts that learned potentials proposed, and r²SCAN+rVV10, optB88-vdW and RPBE are single points on those structures. optB88-vdW is close kin to rev-vdW-DF2, so their agreement shows little, and RPBE has no dispersion, so it binds large fragments too weakly. A star marks what is adsorbed. Each fragment is alone in its cell on a clean face, where a film that grows is crowded and rough. Energies are electronic, with no zero-point energy unless they say so. The slab is Mo72N36, with its lowest 72 atoms held, in a cell of 1.08 nm² by 27.5 Å, with a dipole correction. Its k-mesh is 2×2 shifted for structures and 3×3 shifted for energies, which are extrapolated from a Gaussian smearing of 0.2 eV. Each energy had a search for lower electronic states. rev-vdW-DF2's also tested for a magnet, and the other methods have spin only where it found one. Free molecules and solids were relaxed in rev-vdW-DF2 too, in cells and meshes of their own, and each method has one cutoff for them and the slab. Atoms count as bonded within 1.22 times the sum of their covalent radii plus 0.1 Å, and hollows of different stacking aren't told apart. Wavenumbers are with the slab held still, so by the reduced mass the stretch of a bond to one of its atoms is too low, by up to about half where that atom is much the lighter.", "search": "The learned potential PET-MAD relaxed 112 starts, which were made by docking it at random sites. It then tried 96 changes to the lowest. Another learned potential relaxed 144 more starts. DFT relaxed 5 of the proposed structures.", "known_errors": ["Against 9 binding energies of H, O and small molecules on Ru, Rh and Ir, derived from measurements, the mean absolute error was 0.33 eV (29% of the mean size) in rev-vdW-DF2, 0.49 (43%) in r²SCAN+rVV10, 0.33 (29%) in optB88-vdW and 0.29 (25%) in RPBE. In rev-vdW-DF2, all of them were too strong. RPBE's error is mostly that of NH₃ and two alkanes, which it binds too weakly or not at all. In rev-vdW-DF2, 7 differences between them of over 0.2 eV (0.61 on average) were 25% off, and 100% had the right sign. So rev-vdW-DF2 missed our pass mark (0.2 eV and 25%, with differences under 50% off and 85% right in sign). Trends between faces are barely tested. No measured case had a halogen, a precursor or a large ligand, or was on Mo or a compound.", "In all 26 whole reactions that were checked against tabulated enthalpies (of metal halides, carbonyls and RuO₄), all four methods put the way from the gaseous precursor to the film too far uphill, by a mean 1.6 to 1.9 eV a molecule (47% to 57% of the mean size). Their spread doesn't show this error, and how it's shared among the steps is unknown.", "A random 75 early fragments were searched again, about three times as hard and from another seed. In rev-vdW-DF2 that found a state over 0.1 eV lower (3% of a mean formation energy) in 6 of them, by at most 0.8 eV. The larger ones among them had had about 50 to 65 starts on PET-MAD, where later ones have 112."], "first_starts_that_became_something_else_on_PET-MAD": {"Mo(NH2)F5* + F*": 18, "MoF6* + NH2*": 7, "Mo(NH2)F4* + 2 F*": 5, "MoF5* + NH2* + F*": 2}, "formation_energy_eV": {"reaction": "Mo(solid) + 6 HF(g) + NH3(g) → Mo(NH2)F6* + 3.5 H2(g)", "rev-vdW-DF2": -5.84, "r²SCAN+rVV10": -7.06, "optB88-vdW": -6.56, "RPBE": -3.87, "range": "3.19 eV, 55% of their mean size (1.22 eV without RPBE)", "signs": "agree"}, "in_rev-vdW-DF2": {"bonded": "F to 1 Mo (×3); N to 1 Mo", "bonds_to_the_slab_Å": {"F3–Mo(s)": [2.07], "F4–Mo(s)": [2.04], "F6–Mo(s)": [2.04], "N8–Mo(s)": [2.16]}, "own_bonds_Å": {"Mo1–F2": 1.9, "Mo1–F3": 2.09, "Mo1–F4": 2.17, "Mo1–F5": 1.86, "Mo1–F6": 2.17, "Mo1–F7": 1.86, "Mo1–N8": 2.23}, "bader_charge_e": -1.6, "bader_charges_e": {"Mo1": 2.55, "F2": -0.59, "F3": -0.7, "F4": -0.7, "F5": -0.55, "F6": -0.7, "F7": -0.55, "N8": -1.09}, "work_function_eV": {"clean": 4.15, "with_it": 5.74}, "d_band_centre_of_the_bonded_atoms_when_clean_eV": -0.3, "moment_of_the_cell_μB": 1.38, "largest_move_of_a_slab_atom_Å": 0.1, "wavenumbers_cm-1": "27 65 73 123 148 160 171 192 216 233 238 257 265 267 306 306 383 403 420 431 484 547 601 623 658 926 956 1487 3330 3406", "poses_and_their_eV_above_it_on_the_structures_mesh": [["F to 1 Mo (×3); N to 1 Mo", 0.0], ["Mo to 1 Mo; F to 1 Mo (×3); N to 1 Mo", 0.11], ["F to 1 Mo (×4)", 0.11]], "structure_Å": "Mo1 0.00 0.00 2.91; F2 -0.97 -0.94 4.24; F3 1.22 1.21 1.72; F4 1.17 -1.46 1.80; F5 -0.31 1.55 3.89; F6 -1.46 1.16 1.80; F7 1.54 -0.32 3.90; N8 -1.38 -1.39 1.84; H9 -1.12 -2.29 2.26; H10 -2.28 -1.14 2.27; Mo(s) 1.38 1.37 -0.34; Mo(s) 1.38 -1.64 -0.22; Mo(s) -1.64 1.37 -0.22; Mo(s) -1.60 -1.61 -0.30"}, "doubts": ["Some of these results are doubtful; see the notes after them."], "notes_on_the_results": {"doubts": ["It has a moment in r²SCAN+rVV10 that differs from rev-vdW-DF2's by over 2 μB, so that energy may include the slab's own magnetism."]}, "run_times": ["a search for a fragment's poses with the learned potential PET-MAD (118 atoms): 1,110 s on 16 vCPUs (Intel Xeon).", "relaxations with a learned potential, and not DFT (118 atoms): 27 s on one shared H100.", "rev-vdW-DF2 relaxation of a slab, 6 runs (108 to 118 atoms): 56 to 581 s each on 16 vCPUs (AMD EPYC, Intel Xeon).", "rev-vdW-DF2 single point on a slab, with a search for lower electronic states, 2 runs (108 atoms): 31 to 1,487 s each on 16 vCPUs (AMD EPYC, Intel Xeon).", "r²SCAN+rVV10 single point on a slab, with a search for lower electronic states (108 atoms): 227 s on 16 vCPUs (AMD EPYC).", "optB88-vdW single point on a slab, with a search for lower electronic states (108 atoms): 95 s on 16 vCPUs (Intel Xeon).", "RPBE single point on a slab, with a search for lower electronic states (108 atoms): 122 s on 16 vCPUs (Intel Xeon).", "rev-vdW-DF2 single point on a slab, with a search for lower electronic states (118 atoms): 397 s on 32 vCPUs (Intel Xeon).", "rev-vdW-DF2 force constants of an adsorbate by finite differences in the DFT code, 2 runs (118 atoms): 1,393 to 1,447 s each on 16 vCPUs (Intel Xeon).", "r²SCAN+rVV10 single point on a slab, with a search for lower electronic states (118 atoms): 502 s on 32 vCPUs (AMD EPYC).", "optB88-vdW single point on a slab, with a search for lower electronic states (118 atoms): 323 s on 32 vCPUs (Intel Xeon).", "RPBE single point on a slab, with a search for lower electronic states (118 atoms): 367 s on 32 vCPUs (Intel Xeon)."]}